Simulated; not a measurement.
{"formula": "K4CoO4", "space_group": "P4_2/nmc", "property": "lattice thermal conductivity", "of": {"temperature_K": 300}, "method": {"name": "the phonons' Boltzmann equation with three-phonon, four-phonon and isotope scattering but none by spins, and wave-like tunnelling between branches, on forces from r²SCAN+U", "program": "The DFT code, phono3py 4.13 and FourPhonon 1.3, with our own scripts for the force constants", "known_error": "In our test of r²SCAN near 300 K on 7 crystals with such strongly damped phonons, it was typically a factor of 1.4 from the measured value, and mostly too low. None of those was a metal or a magnet, or held hydrogen."}, "notes": ["The crystal is taken as perfectly ordered, and any mixing of its elements on one kind of site, as in a solid solution, would usually lower the conductivity, and greatly if their masses differ widely.", "The conductivity is a mean over directions, for the perfect lattice as it is at 0 K, whether or not that survives to this temperature.", "The force constants were fitted to the forces in 66 randomly displaced supercells, with Born charges found by perturbation theory with PBEsol+U, on the crystal as relaxed in that, with a U of 3.32 eV on Co.", "The forces are those of the antiferromagnetic state that was calculated, at 0 K. Heat that the spins carry is left out, and so is their scattering of phonons. That scattering would lower the lattice's part, above all where the spins are disordered. In our test at 300 K, MnF₂, MnO and MnTe, and NiO and Fe₂O₃ with a U, came out at 0.7 to 1.4 times their measured conductivities, but Cr₂O₃ at 3.4 times.", "The strongest bonds set the cubic forces' share, which says little of a loosely held atom.", "The carriers' medians are weighted by the heat that each mode carries, and that of the free path needn't be the product of the other two. These medians follow whichever modes still carry the heat, so more scattering can raise them.", "Branches are counted from the lowest at each wavevector.", "The phonons' mesh has 441 wavevectors, and a listed mode's share of the heat is that of all its equivalent wavevectors together. The modes nearest Γ also stand for the longer waves that the mesh misses, so their shares, and those of the lowest frequencies, depend on the mesh.", "Tunnelling between branches is in the conductivity, and is left out of the shares of the heat and of the medians.", "The heat capacity and the diffusivity too are the vibrations' alone.", "Wavevectors q are in the reciprocal axes of the conventional cell.", "The remaining notes are on the crystal's structure and ground state.", "In our tests on oxides, the gap in r²SCAN with a U missed measured ones by 0.5 eV on average, and was about as often too wide as too narrow.", "r²SCAN+U can choose the wrong magnetic order, or give one to a crystal that really has none."], "caution": "Some of these results are doubtful; see the notes after them.", "values": {"conductivity_W_per_m_K": 1.5, "conductivity_by_axis_W_per_m_K": {"a": 1.5, "b": 1.5, "c": 1.5}, "isotopically_pure_conductivity_W_per_m_K": 1.5, "conductivity_in_100_nm_grains_W_per_m_K": 1.3, "conductivity_by_axis_within_one_100_nm_grain_W_per_m_K": {"a": 1.3, "b": 1.3, "c": 1.2}, "frequency_below_which_heat_is_carried_in_100_nm_grains_cm-1": {"50%": 51, "90%": 151}, "percent_of_heat_by_the_lowest_three_branches_in_100_nm_grains": 62, "lattice_thermal_diffusivity_mm2_per_s": 0.74, "isochoric_heat_capacity_MJ_per_m3_K": 2.04, "heat_carriers": {"median_free_path_nm": 13, "median_speed_km_per_s": 2.3, "median_lifetime_ps": 4.2, "percent_of_heat_capacity_that_carries_half_the_heat": 0.75}, "frequency_below_which_heat_is_carried_cm-1": {"50%": 42, "90%": 136}, "percent_of_heat_by_frequency_cm-1": {"0 to 50": 58, "50 to 100": 25, "100 to 150": 9, "150 to 200": 2, "200 to 250": 1, "250 to 300": 0, "over 300": 5}, "percent_of_heat_by_branch": {"1": 27, "2": 22, "3": 20, "4": 4, "5": 1, "6": 2, "7 to 54": 24}, "modes_that_carry_the_most_heat": [{"branch": 3, "at": "q = (1/7, 0, 1/9)", "equivalent_wavevectors": 8, "frequency_cm-1": 42, "speed_km_per_s": 4.5, "lifetime_ps": 7.8, "percent_of_heat": 5.3}, {"branch": 1, "at": "q = (1/7, 0, 0)", "equivalent_wavevectors": 4, "frequency_cm-1": 15, "speed_km_per_s": 2.4, "lifetime_ps": 46, "percent_of_heat": 5.1}, {"branch": 3, "at": "q = (1/7, 0, 0)", "equivalent_wavevectors": 4, "frequency_cm-1": 30, "speed_km_per_s": 4.4, "lifetime_ps": 10, "percent_of_heat": 3.9}, {"branch": 2, "at": "q = (0, 0, 1/9)", "equivalent_wavevectors": 2, "frequency_cm-1": 15, "speed_km_per_s": 2.4, "lifetime_ps": 57, "percent_of_heat": 2.9}, {"branch": 1, "at": "q = (0, 0, 1/9)", "equivalent_wavevectors": 2, "frequency_cm-1": 15, "speed_km_per_s": 2.4, "lifetime_ps": 57, "percent_of_heat": 2.9}, {"branch": 1, "at": "q = (1/7, 0, 1/9)", "equivalent_wavevectors": 8, "frequency_cm-1": 21, "speed_km_per_s": 2.3, "lifetime_ps": 16, "percent_of_heat": 2.8}, {"branch": 2, "at": "q = (1/7, 0, 1/9)", "equivalent_wavevectors": 8, "frequency_cm-1": 25, "speed_km_per_s": 2.7, "lifetime_ps": 10, "percent_of_heat": 2.5}, {"branch": 2, "at": "q = (1/7, 0, 0)", "equivalent_wavevectors": 4, "frequency_cm-1": 20, "speed_km_per_s": 3.0, "lifetime_ps": 14, "percent_of_heat": 2.5}], "heat_capacity_weighted_anharmonic_linewidth_percent_of_frequency": 5.7, "cubic_forces_at_classical_thermal_displacements_percent_of_harmonic": 25, "four_phonon_percent_of_heat_carrying_phonons_scattering": 13, "tunnelling_percent_of_conductivity": 25}, "structure": {"origin_choice": 2, "cell": {"a": 7.332, "c": 5.906}, "sites": [["K", "8g", 0.25, 0.0316, 0.6211], ["Co", "2a", 0.75, 0.25, 0.75], ["O", "8g", 0.25, 0.5491, 0.0715]], "relaxed_in": "r²SCAN+U (U = 2.3 eV on Co)", "starting_structure": "a calculated one from the Alexandria database"}, "ground_state": {"method": "r²SCAN+U", "program": "dft", "energy_above_hull_meV_per_atom": 20, "magnetic_order": "antiferromagnetic"}, "notes_on_the_results": {"notes": ["The conductivity would be 12% higher without four-phonon scattering, and unchanged in the relaxation-time approximation.", "Our own correction for the longest sound waves, which phono3py's mesh samples poorly, gives 11% of the conductivity.", "The grains' walls are taken to scatter every phonon. The conductivity in grains includes 0.37 W/(m K) of tunnelling, which was calculated again with the walls' scattering added to the modes' widths. The values by axis within one grain include tunnelling.", "Tunnelling isn't calculated again for the mean values without four-phonon scattering and with one isotope of each element, but is held at 0.37 W/(m K).", "By the fitted force constants, the lowest optical mode at Γ is 68 cm⁻¹, moving the atoms mostly perpendicular to c, with 87% of its kinetic energy on K and 13% on O; and the lowest mode of the waves that double the cell, at M, is 44 cm⁻¹, with 51% of its kinetic energy on K, 28% on O and 21% on Co. A mode can be low because its atoms are heavy, so these shares needn't show which atom is held most loosely.", "At 300 K its phonons are strongly damped. Heat then also shifts their frequencies, which is left out, and can change the value by a third or more.", "A separate calculation of its harmonic spectrum, by frozen waves, found no imaginary mode at its own wavevectors.", "The remaining notes are on the crystal's structure and ground state.", "The crystal lies 20 meV per atom above another structure of this formula, one built by analogy with a form of K₄CrO₄, in space group P-1."]}, "run_times": {"this_property": ["Drawing of randomly displaced supercells: 2 s on 4 vCPUs (AMD EPYC).", "r²SCAN+U single point, 70 runs (spin-polarised): from 8 s (54 atoms, 4 k-points) to 93 s (90 atoms, 6 k-points) on 16 vCPUs, summing to 31 min.", "PBEsol+U single point, 2 runs (18 atoms, spin-polarised): 25 s (36 k-points) and 42 s (175 k-points) on 4 vCPUs (Intel Xeon).", "PBEsol+U relaxation (18 atoms, 36 k-points, spin-polarised, 5 steps): 82 s on 4 vCPUs (Intel Xeon).", "PBEsol+U single point with band energies, 2 runs (18 atoms, 175 k-points, spin-polarised): 16 s (bands at 40 k-points) and 18 s (bands at 22 k-points) on 16 vCPUs (AMD EPYC).", "PBEsol+U DFPT permittivity and Born charges with their ground state (18 atoms, 48 k-points, further k-points of its own for the field's response, spin-polarised): 25 s on 16 vCPUs (AMD EPYC).", "phono3py and FourPhonon, phonon Boltzmann transport with three-phonon scattering and randomly sampled four-phonon processes, after a fit of force constants to given forces (18 atoms, 441 three-phonon q-points): 3.2 min on 16 vCPUs (Intel Xeon).", "Together these used 9.5 vCPU-hours."]}}